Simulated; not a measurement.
{"formula": "MgSn(BO3)2", "space_group": "R-3", "property": "point defect", "of": {"defect": "Si on B's site"}, "method": {"name": "HSE06 supercell at one k-point, with the atoms held where r²SCAN left them after a search in PBEsol, and corrected for its size", "program": "VASP 6.6.1, with our DFT code for the band gap and the permittivities, and pydefect 0.10.1 for the correction", "known_error": "Twenty donors' levels were 0.13 eV from measured ones on average, but the eight deeper than 0.1 eV were 0.3 off and the worst 1.2."}, "notes": ["Charges from +1 to −1 were calculated, in a supercell of 110 atoms whose images lie 10.3 Å apart. There, at one mean-value k-point, away from Γ, VASP relaxed twelve defect structures with PBEsol, and then, with r²SCAN, the best at each charge that the defect held. A relaxation stops, often at its first step in the second functional, once it is predicted to gain under 4 meV more in the first or 8 meV in the second, and that gain is counted. One that runs out of steps may have up to 50 meV left. The size correction (after Kumagai and Oba) uses a static permittivity of 7.4 to 8.4 by axis.", "VASP then ran HSE06 on three of the defect's structures and on the perfect cell, with the atoms held. Those are the states that were stable in r²SCAN or might become so, and the hybrid hasn't tested any other charge. The valence-band top is the perfect cell's highest level, moved by r²SCAN's step from its k-point to the true top, and the gap of 5.8 eV is HSE06's by our DFT code. These values leave out spin–orbit coupling, which hardly changes the ground state's gap.", "Only the nearest neighbours are listed, so longer bonds may be left out.", "The remaining notes are on the crystal's structure and ground state.", "The gap in r²SCAN is typically 20 to 30% too narrow, by our tests."], "caution": "Some of these results are doubtful; see the notes after them.", "structure": {"cell": {"a": 4.715, "c": 14.937}, "sites": [["Mg", "3a", 0, 0, 0], ["Sn", "3b", 0, 0, 0.5], ["B", "6c", 0, 0, 0.248], ["O", "18f", 0.0024, 0.2932, 0.2485]], "relaxed_in": "r²SCAN", "starting_structure": "a calculated one from the Materials Project"}, "values": {"host_band_gap_eV": 5.84, "stable_charges": [1, 0, -1], "transition_levels": [{"charges": "+1/0", "above_valence_band_eV": 4.53, "below_conduction_band_eV": 1.31}, {"charges": "0/-1", "above_valence_band_eV": 5.46, "below_conduction_band_eV": 0.38}]}, "ground_state": {"method": "r²SCAN", "program": "our DFT code", "energy_above_hull_meV_per_atom": 0, "magnetic_order": "none"}, "notes_on_the_results": {"notes": ["As the Fermi level rises through the gap, the defect's charge goes from +1 to 0, then −1. (+1/0) lies 4.53 eV above the valence-band top and 1.31 eV below the conduction-band bottom. (0/−1) lies 5.46 eV above the valence-band top and 0.38 eV below the conduction-band bottom.", "Counting from the valence-band top, the study from r²SCAN's energies, in the same gap, has (+1/0) at 4.46 eV; (0/−1) at 5.65 eV.", "At a charge of +1, it has 3 O at 1.65 Å, where B had 3 O at 1.38 Å, and lies 0.8 Å off the site. At a charge of 0, with one unpaired electron and 49% of the atoms' spin on one Sn, it has 6 O at 1.69 to 1.99 Å, where B had 3 O at 1.38 Å, and lies 0.9 Å off the site. At a charge of −1, it has 4 O at 1.65 to 1.87 Å, where B had 3 O at 1.38 Å, and lies 0.8 Å off the site.", "In the study in r²SCAN, the last electron at a charge of −1 is bound hardly more deeply, if at all, than one that traps itself in the perfect crystal, which gains 0.64 eV with its self-interaction avoided. So it may belong or pass to the host, and that charge may not be stable. HSE06 often makes so wide a gap too narrow, by a few tenths of an eV or, in the widest, by over 2 eV, so levels may lie further from one edge or both than is given, and one just inside the true gap may be missed."]}, "run_times": {"this_property": ["Our DFT code, r²SCAN single point (10 atoms, 100 k-points): 6 s on 4 vCPUs (AMD EPYC).", "Our DFT code, HSE06 single point with band energies (10 atoms, 4×4×4 k-mesh, bands at 1 k-point): 15 s on 16 vCPUs (AMD EPYC).", "Our DFT code, r²SCAN single point with band energies (10 atoms, 200 k-points, bands at 4 k-points): 8 s on 4 vCPUs (AMD EPYC).", "Our DFT code, r²SCAN DFPT Γ-point phonons, permittivity and Born charges with their ground state (10 atoms, 100 k-points, further k-points of its own for the field's response): 16 s on 16 vCPUs (AMD EPYC).", "pydefect, finite-size charge corrections, 12 runs: 2 to 4 s each on 4 vCPUs, summing to 29 s.", "Its runs, timed or not, include those on the perfect crystal, and the semilocal search for the defect's structures."]}}